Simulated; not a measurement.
{"formula": "C13H10ClI2N", "space_group": "C2/c", "property": "Bader charges", "method": {"name": "r²SCAN+rVV10, with Bader's analysis of the density", "program": "our DFT code", "known_error": "In our tests on over 100 crystals, our DFT code's and VASP's mean charges of an element differed by 0.01 e in the median, and by about 0.3 e at most, in perchlorates, where our DFT code's match a calculation with all the electrons."}, "notes": ["Sites are numbered by element in the order of the structure's list, and are given only where an element's atoms differ by 0.05 e or more.", "A Bader charge is not an oxidation state: in a salt it's usually smaller, and in an alloy it also counts how the atoms share the space.", "Our own script averages the atoms' charges, and gives any maximum of the density on a bond between two like atoms of a non-metal or metalloid to those atoms.", "The values leave out spin–orbit coupling.", "The remaining notes are on the crystal's structure and ground state.", "With spin–orbit coupling a gap in r²SCAN+rVV10 is usually too narrow, so it needn't be nearer the real one than the gap without."], "caution": "The crystal's structure or ground state is in some doubt; see the notes after the results.", "structure": {"cell": {"a": 10.072, "b": 17.992, "c": 8.808, "beta": 122.33}, "sites": [["C", "4e", 0, 0.0606, 0.25], ["C", "8f", 0.1067, 0.0225, 0.4067], ["C", "8f", 0.107, 0.0569, 0.9027], ["C", "8f", 0.1788, 0.4401, 0.791], ["C", "8f", 0.1796, 0.4814, 0.2828], ["C", "8f", 0.2163, 0.0592, 0.5692], ["C", "8f", 0.217, 0.0977, 0.055], ["H", "4e", 0, 0.1209, 0.25], ["H", "4e", 0, 0.8496, 0.25], ["H", "8f", 0.0942, 0.4084, 0.6739], ["H", "8f", 0.096, 0.453, 0.159], ["H", "8f", 0.2154, 0.1195, 0.5727], ["H", "8f", 0.2193, 0.1579, 0.0496], ["N", "4e", 0, 0.9077, 0.25], ["I", "8f", 0.0005, 0.2757, 0.092], ["Cl", "4e", 0, 0.7365, 0.25]], "relaxed_in": "r²SCAN+rVV10", "starting_structure": "a measured one from the Crystallography Open Database"}, "values": {"mean_charges_e": {"C": 0.06, "H": 0.14, "N": -1.37, "I": -0.06, "Cl": -0.64}, "charges_of_unlike_sites_e": {"C1": -0.02, "C2": 0.01, "C3": 0.47, "C4": -0.03, "C5": -0.03, "C6": -0.03, "C7": 0.0, "H1": 0.11, "H2": 0.51, "H3": 0.09, "H4": 0.07, "H5": 0.09, "H6": 0.13}, "mean_basin_volumes_Å3": {"C": 10.5, "H": 6.1, "N": 13.5, "I": 46.8, "Cl": 32.0}}, "ground_state": {"method": "r²SCAN+rVV10", "program": "our DFT code", "energy_above_hull_meV_per_atom": 158, "magnetic_order": "none"}, "notes_on_the_results": {"notes": ["The remaining notes are on the crystal's structure and ground state.", "In our tests on crystals of molecules, so narrow a gap in r²SCAN+rVV10 was typically 25 to 40% narrower than HSE06's, which may itself be too narrow."]}, "run_times": {"this_property": ["Our DFT code, r²SCAN+rVV10 single point with Bader charges (54 atoms, 60 k-points): 48 s on 16 vCPUs (Intel Xeon)."]}}